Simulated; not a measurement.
{"formula": "Y3MgRhIr2Zn2", "space_group": "Amm2", "property": "electric field gradients and quadrupole couplings", "method": {"name": "r²SCAN", "program": "dft", "known_error": "These runs use's own PAW data, which differ from the ground state's."}, "notes": ["The gradients are for atoms at rest. Vzz is the tensor's principal value of largest size. A coupling is the size of eQVzz/h, for the isotope's tabulated quadrupole moment Q (Stone, IAEA, INDC(NDS)-0833, 2021). A site's number counts its element's sites in the structure's order.", "Spin–orbit coupling is left out, which can move the gradients at and beside Ir. In our tests it moved some heavy elements' by next to nothing, and Bi's in Bi₂Se₃ by over half.", "At Y1, Y2, Mg, Rh and Zn, a coarser mesh of k-points may change the gradient by up to a quarter, or by 0.04 × 10²¹ V/m² where it is small."], "caution": "Some of these results are doubtful; see the notes after them.", "structure": {"cell": {"a": 3.953, "b": 12.367, "c": 7.115}, "sites": [["Y", "2a", 0, 0, 0], ["Y", "4d", 0, 0.21, 0.3955], ["Mg", "2b", 0.5, 0, 0.3623], ["Rh", "2a", 0, 0, 0.6113], ["Ir", "4e", 0.5, 0.1666, 0.1007], ["Zn", "4e", 0.5, 0.1238, 0.7194]], "relaxed_in": "r²SCAN", "starting_structure": "a calculated one from the Open Quantum Materials Database"}, "values": {"sites": {"Y1": {"Vzz_1e21_V_per_m2": 4.24, "asymmetry": 0.64}, "Y2": {"Vzz_1e21_V_per_m2": 3.65, "asymmetry": 0.96}, "Mg": {"Vzz_1e21_V_per_m2": -0.91, "asymmetry": 0.14, "isotope": "25Mg", "quadrupole_coupling_size_MHz": 4.39, "highest_NQR_line_MHz": 1.31}, "Rh": {"Vzz_1e21_V_per_m2": 5.93, "asymmetry": 0.33}, "Ir": {"Vzz_1e21_V_per_m2": 17.8, "asymmetry": 0.37, "Vzz_axis": "along a", "isotope": "191Ir", "quadrupole_coupling_size_MHz": 351, "highest_NQR_line_MHz": 179}, "Zn": {"Vzz_1e21_V_per_m2": -2.09, "asymmetry": 0.62, "isotope": "67Zn", "quadrupole_coupling_size_MHz": 6.16, "highest_NQR_line_MHz": 1.74}}}, "ground_state": {"method": "r²SCAN", "program": "dft", "energy_above_hull_meV_per_atom": 7, "magnetic_order": "none"}, "notes_on_the_results": {"notes": ["By Löwdin's projections in the DFT code, Ir's d orbitals hold 8.37 electrons, and dxy + dx²−y² − (dxz + dyz)/2 − dz² is +0.02, with z along the axis of Vzz. These counts move charge from anions to cations, so they compare only between sites with like neighbours, and to about 0.03 electron. A positive imbalance makes Vzz more positive, but uneven p orbitals, which aren't counted, often outweigh it.", "The gradient at Ir is less sure than the known error says.", "Where the asymmetry is near 1, Vzz's sign and axis say little."]}, "run_times": {"this_property": ["r²SCAN single point with electric field gradients (9 atoms, 2,304 k-points): 2.3 min on 4 vCPUs (Intel Xeon).", "r²SCAN single point with electric field gradients on a coarser k-mesh as a check (9 atoms, 1,080 k-points): 45 s on 4 vCPUs (Intel Xeon).", "r²SCAN single point (9 atoms, 540 k-points): 54 s on 4 vCPUs (AMD EPYC).", "Together these used 16 vCPU-minutes."]}}